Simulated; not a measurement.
{"formula": "Rb2NpPuBr8", "space_group": "P-1", "property": "band gap", "method": {"name": "HSE06, without phonons or spin–orbit coupling", "program": "dft", "known_error": "We have no test on such magnets, and in our tests on four magnetic dioxides of actinides HSE06 missed the measured gap by 0.3 eV on average."}, "notes": ["Whether the gap is direct is judged in the zone of the magnetic cell, which is twice as large as the crystal's primitive cell and folds its bands.", "Spin–orbit coupling, which is left out, splits a partly filled f shell, and may change this gap markedly.", "The remaining notes are on the crystal's structure and ground state.", "A partly filled 5f shell has several states in r²SCAN, and a calculation can end in one that is up to 0.1 eV per atom above the lowest, with another gap and another ranking of the magnetic orders.", "The ground state's moments on neptunium and plutonium are the spins alone, without the orbital moments that spin–orbit coupling brings. The real moments on neptunium and plutonium, and their order, may be quite different, or they may vanish.", "r²SCAN puts the filled 5f levels of neptunium and plutonium too high and the empty ones too low, so the real gap may be much wider than r²SCAN's, as it was by 1.5 to 2 eV in our tests of three dioxides.", "r²SCAN+rVV10 can choose the wrong magnetic order, or give one to a crystal that really has none."], "caution": "The crystal's structure or ground state is in some doubt; see the notes after the results.", "structure": {"cell": {"a": 6.947, "b": 8.184, "c": 8.84, "alpha": 74.59, "beta": 107.72, "gamma": 104.09}, "sites": [["Rb", "2i", 0.5909, 0.383, 0.303], ["Np", "1a", 0, 0, 0], ["Pu", "1b", 0, 0, 0.5], ["Br", "2i", 0.1879, 0.3488, 0.9766], ["Br", "2i", 0.1601, 0.3542, 0.4356], ["Br", "2i", 0.266, 0.9303, 0.3347], ["Br", "2i", 0.2679, 0.9371, 0.8283]], "relaxed_in": "r²SCAN+rVV10", "starting_structure": "a calculated one from the Alexandria database"}, "values": {"band_gap_eV": 2.65, "gap_type": "indirect, but nearly direct", "least_direct_gap_eV": 2.68, "band_gap_with_spin_orbit_eV": null}, "ground_state": {"method": "r²SCAN+rVV10", "program": "dft", "energy_above_hull_meV_per_atom": 80, "band_gap_eV": 0.74, "band_gap_with_spin_orbit_eV": 0.66, "magnetic_order": "antiferromagnetic"}, "notes_on_the_results": {"notes": ["HSE06 with spin–orbit coupling isn't set up here for magnets. The change that the coupling makes in r²SCAN+rVV10 would leave a gap of 2.57 eV, but what it does to this partly filled shell there needn't hold in HSE06.", "The remaining notes are on the crystal's structure and ground state.", "The crystal's relaxation moved far from the starting structure."]}, "run_times": {"this_property": ["HSE06 single point with band energies, 2 runs (24 atoms, 8 k-points, bands at 4 k-points, spin-polarised): 16 to 17 min each on 32 vCPUs (AMD EPYC).", "PBEsol+U single point, 2 runs (24 atoms, 4 k-points, spin-polarised): 13 s to 2.9 min each on 4 vCPUs (AMD EPYC).", "PBEsol+U search for the lowest filling of the orbitals (24 atoms, 4 k-points, spin-polarised, light settings): 3.4 min on 4 vCPUs (AMD EPYC).", "Together these used 18 vCPU-hours."]}}